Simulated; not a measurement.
{"series": "AlN with n La on cation sites, in a cell of 48 formula units, as a film at -1% strain", "what_changes": "the number n", "about": "These values are gathered from the members' own records, and the series may have further members that aren't given here. A pair of members is compared in the methods that have both. The methods disagree on it if two put it in opposite orders, each by more than any stated margin, and it's otherwise too close to tell if one is within that margin. Signs are counted likewise. A percentage is null where the mean size is within the margin. Agreement between methods doesn't show that they're right.", "quantities": [{"quantity": "the wurtzite phase's gap, in eV", "methods_and_checks": ["DFT, from structures that the learned potential PET-MAD proposed. Each semilocal functional has its own relaxations, and any other method is a single point on those of r²SCAN+rVV10. A film is a bulk cell, strained from its own composition's stress-free wurtzite phase. The gap counts a defect's level. The nearest checks against measurements follow. The HSE06 gap, against AlScN, AlBN, AlYN and ZnMgO films: 12% off on 13 values (mark 10%); the changes are 39% off; 7 of 8 go the right way. This missed our marks."], "members": [{"member": "n = 0 (Al48N48)", "r²SCAN+rVV10": 5.11, "r²SCAN": 5.12, "PBEsol": 4.32, "LDA": 4.63, "HSE06": 5.85, "G₀W₀@r²SCAN": 6.65}, {"member": "n = 4 (Al44La4N48)", "r²SCAN+rVV10": 3.42, "r²SCAN": 3.44, "PBEsol": 2.79, "LDA": 2.92, "HSE06": 4.26}, {"member": "n = 8 (Al40La8N48)", "r²SCAN+rVV10": 2.82, "r²SCAN": 2.85, "PBEsol": 2.26, "LDA": 2.36, "HSE06": 3.63}, {"member": "n = 16 (Al32La16N48)", "r²SCAN+rVV10": 2.19, "r²SCAN": 2.21, "PBEsol": 1.76, "LDA": 1.8, "HSE06": 2.95}], "agreement": {"margin": 0.03, "all methods": {"on_each_member's_sign": {"agree": 4, "disagree": 0}, "on_each_pair's_order": {"agree": 6, "disagree": 0}}, "r²SCAN against r²SCAN+rVV10": {"on_each_member's_sign": {"agree": 4, "disagree": 0}, "on_each_pair's_order": {"agree": 6, "disagree": 0}, "mean_difference": 0.02, "mean_absolute_difference_as_percent_of_the_mean_size": 0.6, "mean_absolute_difference_in_changes_between_members_as_percent_of_their_mean_size": 0.6}, "PBEsol against r²SCAN+rVV10": {"on_each_member's_sign": {"agree": 4, "disagree": 0}, "on_each_pair's_order": {"agree": 6, "disagree": 0}, "mean_difference": -0.603, "mean_absolute_difference_as_percent_of_the_mean_size": 17.8, "mean_absolute_difference_in_changes_between_members_as_percent_of_their_mean_size": 12.3}, "LDA against r²SCAN+rVV10": {"on_each_member's_sign": {"agree": 4, "disagree": 0}, "on_each_pair's_order": {"agree": 6, "disagree": 0}, "mean_difference": -0.458, "mean_absolute_difference_as_percent_of_the_mean_size": 13.5, "mean_absolute_difference_in_changes_between_members_as_percent_of_their_mean_size": 3.7}, "HSE06 against r²SCAN+rVV10": {"on_each_member's_sign": {"agree": 4, "disagree": 0}, "on_each_pair's_order": {"agree": 6, "disagree": 0}, "mean_difference": 0.787, "mean_absolute_difference_as_percent_of_the_mean_size": 23.3, "mean_absolute_difference_in_changes_between_members_as_percent_of_their_mean_size": 3.7}}}, {"quantity": "the barrier to uniform reversal by the layered hexagonal structure, in meV per formula unit", "methods_and_checks": ["DFT, from structures that the learned potential PET-MAD proposed. Each semilocal functional has its own relaxations, and any other method is a single point on those of r²SCAN+rVV10. A film is a bulk cell, strained from its own composition's stress-free wurtzite phase. A barrier is its top over the starting state, so it leaves out the larger climb from any lower structure on the way. Barriers have no measured values. The nearest checks against measurements follow, for r²SCAN+rVV10. The steepest slope of a uniform reversal's energy against its polarisation, in stress-free cells, against alloy films' coercive fields: 4.0 times as large on 9 values (mark 50%). This missed our marks. In clamped AlScN it's 6 times. Films switch by nuclei and moving walls. That slope's relative changes, against those of coercive fields: the changes are 39% off; 12 of 14 go the right way. This met our marks."], "members": [{"member": "n = 0 (Al48N48)", "r²SCAN+rVV10": 519.0, "r²SCAN": 522.8, "PBEsol": 478.8, "LDA": 490.9, "HSE06": 514.1, "RPA@r²SCAN": 517.4}, {"member": "n = 4 (Al44La4N48)", "r²SCAN+rVV10": 504.2, "r²SCAN": 497.9, "PBEsol": 473.0, "LDA": 488.3, "HSE06": 498.7}, {"member": "n = 8 (Al40La8N48)", "r²SCAN+rVV10": 468.1, "r²SCAN": 458.9, "PBEsol": 444.1, "LDA": 459.2, "HSE06": 463.4}, {"member": "n = 16 (Al32La16N48)", "note": "No value, as the reversed state had 1 of its 24 columns turn back."}], "agreement": {"margin": 2.0, "all methods": {"on_each_member's_sign": {"agree": 3, "disagree": 0}, "on_each_pair's_order": {"agree": 3, "disagree": 0}}, "r²SCAN against r²SCAN+rVV10": {"on_each_member's_sign": {"agree": 3, "disagree": 0}, "on_each_pair's_order": {"agree": 3, "disagree": 0}, "mean_difference": -3.9, "mean_absolute_difference_as_percent_of_the_mean_size": 1.3, "mean_absolute_difference_in_changes_between_members_as_percent_of_their_mean_size": 25.5}, "PBEsol against r²SCAN+rVV10": {"on_each_member's_sign": {"agree": 3, "disagree": 0}, "on_each_pair's_order": {"agree": 3, "disagree": 0}, "mean_difference": -31.8, "mean_absolute_difference_as_percent_of_the_mean_size": 6.4, "mean_absolute_difference_in_changes_between_members_as_percent_of_their_mean_size": 31.8}, "LDA against r²SCAN+rVV10": {"on_each_member's_sign": {"agree": 3, "disagree": 0}, "on_each_pair's_order": {"agree": 3, "disagree": 0}, "mean_difference": -17.6, "mean_absolute_difference_as_percent_of_the_mean_size": 3.5, "mean_absolute_difference_in_changes_between_members_as_percent_of_their_mean_size": 37.7}, "HSE06 against r²SCAN+rVV10": {"on_each_member's_sign": {"agree": 3, "disagree": 0}, "on_each_pair's_order": {"agree": 3, "disagree": 0}, "mean_difference": -5.03, "mean_absolute_difference_as_percent_of_the_mean_size": 1.0, "mean_absolute_difference_in_changes_between_members_as_percent_of_their_mean_size": 1.6}}}, {"quantity": "the barrier on the lowest free path found, in meV per formula unit", "methods_and_checks": ["DFT, from structures that the learned potential PET-MAD proposed. Each semilocal functional has its own relaxations, and any other method is a single point on those of r²SCAN+rVV10. A film is a bulk cell, strained from its own composition's stress-free wurtzite phase. A barrier is its top over the starting state, so it leaves out the larger climb from any lower structure on the way. On a free path the rows of atoms needn't reverse in step, so its barrier depends on the cell's size. The main method is r²SCAN+rVV10. The other methods have only the saddle that is highest in the main one. Barriers have no measured values. The nearest checks against measurements follow, for r²SCAN+rVV10. The steepest slope of a uniform reversal's energy against its polarisation, in stress-free cells, against alloy films' coercive fields: 4.0 times as large on 9 values (mark 50%). This missed our marks. In clamped AlScN it's 6 times. Films switch by nuclei and moving walls. That slope's relative changes, against those of coercive fields: the changes are 39% off; 12 of 14 go the right way. This met our marks."], "members": [{"member": "n = 0 (Al48N48)", "r²SCAN+rVV10": 101.4, "r²SCAN": 97.4, "PBEsol": 99.2, "LDA": 103.2, "HSE06": 98.3}, {"member": "n = 4 (Al44La4N48)", "r²SCAN+rVV10": 54.5, "r²SCAN": 49.4, "PBEsol": 57.2, "LDA": 60.0, "HSE06": 50.5}, {"member": "n = 8 (Al40La8N48)", "r²SCAN+rVV10": 48.8, "r²SCAN": 45.7, "PBEsol": 48.3, "LDA": 50.1, "HSE06": 46.0}, {"member": "n = 16 (Al32La16N48)", "note": "No value, for a reason that its own record gives."}], "agreement": {"margin": 2.0, "all methods": {"on_each_member's_sign": {"agree": 3, "disagree": 0}, "on_each_pair's_order": {"agree": 3, "disagree": 0}}, "r²SCAN against r²SCAN+rVV10": {"on_each_member's_sign": {"agree": 3, "disagree": 0}, "on_each_pair's_order": {"agree": 3, "disagree": 0}, "mean_difference": -4.07, "mean_absolute_difference_as_percent_of_the_mean_size": 6.0, "mean_absolute_difference_in_changes_between_members_as_percent_of_their_mean_size": 3.8}, "PBEsol against r²SCAN+rVV10": {"on_each_member's_sign": {"agree": 3, "disagree": 0}, "on_each_pair's_order": {"agree": 3, "disagree": 0}, "mean_difference": 0.0, "mean_absolute_difference_as_percent_of_the_mean_size": 2.6, "mean_absolute_difference_in_changes_between_members_as_percent_of_their_mean_size": 9.3}, "LDA against r²SCAN+rVV10": {"on_each_member's_sign": {"agree": 3, "disagree": 0}, "on_each_pair's_order": {"agree": 3, "disagree": 0}, "mean_difference": 2.87, "mean_absolute_difference_as_percent_of_the_mean_size": 4.2, "mean_absolute_difference_in_changes_between_members_as_percent_of_their_mean_size": 8.0}, "HSE06 against r²SCAN+rVV10": {"on_each_member's_sign": {"agree": 3, "disagree": 0}, "on_each_pair's_order": {"agree": 3, "disagree": 0}, "mean_difference": -3.3, "mean_absolute_difference_as_percent_of_the_mean_size": 4.8, "mean_absolute_difference_in_changes_between_members_as_percent_of_their_mean_size": 2.3}}}, {"quantity": "the polarisation that reverses by the layered hexagonal structure, in μC/cm²", "methods_and_checks": ["DFT, from structures that the learned potential PET-MAD proposed. Each semilocal functional has its own relaxations, and any other method is a single point on those of r²SCAN+rVV10. A film is a bulk cell, strained from its own composition's stress-free wurtzite phase. The nearest checks against measurements follow, for r²SCAN+rVV10. The polarisation, against the remanent one of AlScN, AlBN, AlYN, AlGdN, GaScN and ZnMgO films: 7% off on 15 values (mark 10%); the changes are 37% off; 6 of 6 go the right way. This met our marks."], "members": [{"member": "n = 0 (Al48N48)", "r²SCAN+rVV10": 139.8, "r²SCAN": 139.5, "PBEsol": 138.8, "LDA": 141.1}, {"member": "n = 4 (Al44La4N48)", "r²SCAN+rVV10": 132.0, "r²SCAN": 131.6, "PBEsol": 131.1, "LDA": 133.3}, {"member": "n = 8 (Al40La8N48)", "r²SCAN+rVV10": 126.7, "r²SCAN": 126.2, "PBEsol": 125.8, "LDA": 127.9}, {"member": "n = 16 (Al32La16N48)", "note": "No value, as the reversed state had 1 of its 24 columns turn back."}], "agreement": {"margin": 0.3, "all methods": {"on_each_member's_sign": {"agree": 3, "disagree": 0}, "on_each_pair's_order": {"agree": 3, "disagree": 0}}, "r²SCAN against r²SCAN+rVV10": {"on_each_member's_sign": {"agree": 3, "disagree": 0}, "on_each_pair's_order": {"agree": 3, "disagree": 0}, "mean_difference": -0.4, "mean_absolute_difference_as_percent_of_the_mean_size": 0.3, "mean_absolute_difference_in_changes_between_members_as_percent_of_their_mean_size": 1.5}, "PBEsol against r²SCAN+rVV10": {"on_each_member's_sign": {"agree": 3, "disagree": 0}, "on_each_pair's_order": {"agree": 3, "disagree": 0}, "mean_difference": -0.933, "mean_absolute_difference_as_percent_of_the_mean_size": 0.7, "mean_absolute_difference_in_changes_between_members_as_percent_of_their_mean_size": 0.8}, "LDA against r²SCAN+rVV10": {"on_each_member's_sign": {"agree": 3, "disagree": 0}, "on_each_pair's_order": {"agree": 3, "disagree": 0}, "mean_difference": 1.27, "mean_absolute_difference_as_percent_of_the_mean_size": 1.0, "mean_absolute_difference_in_changes_between_members_as_percent_of_their_mean_size": 0.8}}}]}